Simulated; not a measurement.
{"formula": "K2Sr(SeO4)2", "space_group": "R-3m", "property": "relaxed structure and formation energy", "method": {"name": "r²SCAN", "program": "dft", "known_error": "On oxides and halides in our tests, it missed measured formation enthalpies by 0.07 eV per atom and volumes by 1% on average. Its competing phases and elements may have used any of our builds. Put on one zero, their energies agreed within 0.13 meV per atom in nine of ten, but about one magnetic run in fifty ended in another state."}, "notes": ["A learned potential took the relaxation's first steps, and DFT finished it. No distortion of lower symmetry was looked for, except any that an order of spins or orbitals brings, so the crystal may be unstable against one.", "The hull is built from a list of measured and predicted phases of these elements, in the same method. Most of those were relaxed by a learned potential and then loosely by DFT, which in a few left the potential's cell as it was.", "A label such as O1 counts that element's sites, in the structure's order.", "The formation energy is relative to bcc K, fcc Sr (ferromagnetic in r²SCAN, unlike the real metal; the moments lower that metal by about 8 meV per Sr atom), trigonal Se and O₂ molecules.", "Our list of phases has no other structure of this formula, so none was compared.", "The gap in r²SCAN is typically 20 to 30% too narrow, by our tests."], "values": {"formation_energy_eV_per_atom": -1.706, "energy_above_hull_meV_per_atom": 0, "cohesive_energy_eV_per_atom": 4.11, "band_gap_eV": 4.76, "gap_is_direct": true, "least_direct_gap_eV": 4.76, "density_g_per_cm3": 3.82, "volume_Å3_per_atom": 15.11, "magnetic_order": "none", "dimensions_of_bonding": 3, "is_polar": false, "nearest_neighbours_Å": {"Se–O": 1.64, "Sr–O": 2.62, "K–O": 2.63}, "neighbours": {"K": "10 O (1 at 2.63, 3 at 2.82 and 6 at 2.97 Å)", "Sr": "12 O (6 at 2.62 and 6 at 3.28 Å) [distorted SrO₁₂ icosahedron]", "Se": "4 O (1 at 1.64 and 3 at 1.65 Å) [SeO₄ tetrahedron]", "O1": "1 Se at 1.64 Å, 1 K at 2.63 Å and 3 Sr at 3.28 Å", "O2": "1 Se at 1.65 Å, 1 Sr at 2.62 Å and 3 K (1 at 2.82 and 2 at 2.97 Å)"}, "shortest_distances_of_other_pairs_Å": {"K–K": 3.55, "Sr–Se": 3.58}, "lowest_mixture_of_other_formulas": [{"formula": "K2SeO4", "space_group": "Pnma", "share_of_atoms": 0.538, "formation_energy_eV_per_atom": -1.55, "structure_is_from": "the Materials Project"}, {"formula": "SrSeO4", "space_group": "P2_1/c", "share_of_atoms": 0.462, "formation_energy_eV_per_atom": -1.856, "structure_is_from": "the Materials Project"}], "energy_above_that_mixture_meV_per_atom": -15}, "structure": {"cell": {"a": 5.673, "c": 21.152}, "sites": [["K", "6c", 0, 0, 0.1992], ["Sr", "3a", 0, 0, 0], ["Se", "6c", 0, 0, 0.4012], ["O", "6c", 0, 0, 0.3236], ["O", "18h", 0.1586, 0.8414, 0.5733]], "relaxed_in": "r²SCAN", "before_relaxation": {"source": "a calculated one, made by putting other elements into a structure from the Materials Project or the Crystallography Open Database and relaxing it with the learned potential PET-OMat", "space_group": "R-3m", "cell": {"a": 5.783, "c": 21.751}, "sites": [["K", "6c", 0, 0, 0.2006], ["Sr", "3a", 0, 0, 0], ["Se", "6c", 0, 0, 0.3999], ["O", "6c", 0, 0, 0.3233], ["O", "18h", 0.1585, 0.8415, 0.5748]]}}, "notes_on_the_results": {"notes": ["Through its 12 O, Sr shares edges with 6 Sr and 6 Se. Through its 4 O, Se shares edges with 3 Sr. That count leaves out K.", "The relaxed crystal is itself among the listed phases, one from our own calculations.", "No moments survive from a start with parallel spins.", "The band gap is direct, at Γ."]}, "run_times": {"relaxation_and_ground_state": ["The learned potential PET-MAD, first guess at the structure, which DFT may not use (13 atoms): 13 s on 4 vCPUs (AMD EPYC).", "r²SCAN single point, 2 runs (13 atoms): 8 s (4×4×4 k-mesh, spin-polarised) and 8 s (196 k-points) on 4 vCPUs (AMD EPYC).", "r²SCAN relaxation (13 atoms, 4×4×4 k-mesh, 4 steps): 11 s on 4 vCPUs (AMD EPYC).", "r²SCAN single point with band energies, 2 runs (13 atoms, 4×4×4 k-mesh): 9 s (bands at 3 k-points) and 13 s (bands at 50 k-points) on 4 vCPUs (AMD EPYC).", "Together these used 4.1 vCPU-minutes."]}}